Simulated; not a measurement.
{"formula": "(NH4)2PO2NH2S", "space_group": "P-1", "property": "electric field gradients and quadrupole couplings", "method": {"name": "r²SCAN+rVV10", "program": "dft", "known_error": "In our tests on 74 crystals, 83 quadrupole couplings of various elements lay typically 10% from the measured ones, and within 25% four times in five, though small ones can be far off."}, "notes": ["The gradients are for atoms at rest. Vzz is the tensor's principal value of largest size. A coupling is the size of eQVzz/h, for the isotope's tabulated quadrupole moment Q (Stone, IAEA, INDC(NDS)-0833, 2021). A site's number counts its element's sites in the structure's order.", "Our tests had no ²H, and no ¹⁴N in a molecule. Where water or a CH₃, NH₃ or NH₄ group turns, a measured coupling is an average, and can be far smaller.", "The remaining notes are on the crystal's structure and ground state.", "In a crystal of molecules, the gap in r²SCAN+rVV10 was typically 35 to 45% narrower than by G₀W₀ in our tests."], "caution": "Some of these results are doubtful; see the notes after them.", "values": {"sites": {"P": {"Vzz_1e21_V_per_m2": 1.48, "asymmetry": 0.69}, "O1": {"Vzz_1e21_V_per_m2": 7.97, "asymmetry": 0.19, "isotope": "17O", "quadrupole_coupling_size_MHz": 4.93, "highest_NQR_line_MHz": 1.47}, "O2": {"Vzz_1e21_V_per_m2": 8.2, "asymmetry": 0.08, "isotope": "17O", "quadrupole_coupling_size_MHz": 5.07, "highest_NQR_line_MHz": 1.52}, "N1": {"Vzz_1e21_V_per_m2": -6.45, "asymmetry": 0.03, "Vzz_axis": "at 70° to the line to its nearest atom, an H", "isotope": "14N", "quadrupole_coupling_size_MHz": 3.19, "highest_NQR_line_MHz": 2.41}, "N2": {"Vzz_1e21_V_per_m2": -0.32, "asymmetry": 0.99, "isotope": "14N", "quadrupole_coupling_size_MHz": 0.156, "highest_NQR_line_MHz": 0.156}, "N3": {"Vzz_1e21_V_per_m2": 0.5, "asymmetry": 0.67, "Vzz_axis": "towards a neighbouring H", "isotope": "14N", "quadrupole_coupling_size_MHz": 0.245, "highest_NQR_line_MHz": 0.225}, "H1": {"Vzz_1e21_V_per_m2": 2.41, "asymmetry": 0.01, "isotope": "2H", "quadrupole_coupling_size_MHz": 0.166, "highest_NQR_line_MHz": 0.125}, "H2": {"Vzz_1e21_V_per_m2": 3.25, "asymmetry": 0.12, "isotope": "2H", "quadrupole_coupling_size_MHz": 0.224, "highest_NQR_line_MHz": 0.175}, "H3": {"Vzz_1e21_V_per_m2": 3.14, "asymmetry": 0.13, "isotope": "2H", "quadrupole_coupling_size_MHz": 0.217, "highest_NQR_line_MHz": 0.17}, "H4": {"Vzz_1e21_V_per_m2": 2.64, "asymmetry": 0.02, "isotope": "2H", "quadrupole_coupling_size_MHz": 0.182, "highest_NQR_line_MHz": 0.138}, "H5": {"Vzz_1e21_V_per_m2": 2.48, "asymmetry": 0.0, "isotope": "2H", "quadrupole_coupling_size_MHz": 0.171, "highest_NQR_line_MHz": 0.129}, "H6": {"Vzz_1e21_V_per_m2": 2.39, "asymmetry": 0.01, "isotope": "2H", "quadrupole_coupling_size_MHz": 0.165, "highest_NQR_line_MHz": 0.124}, "H7": {"Vzz_1e21_V_per_m2": 2.43, "asymmetry": 0.02, "isotope": "2H", "quadrupole_coupling_size_MHz": 0.168, "highest_NQR_line_MHz": 0.127}, "H8": {"Vzz_1e21_V_per_m2": 2.59, "asymmetry": 0.01, "isotope": "2H", "quadrupole_coupling_size_MHz": 0.179, "highest_NQR_line_MHz": 0.135}, "H9": {"Vzz_1e21_V_per_m2": 2.68, "asymmetry": 0.0, "isotope": "2H", "quadrupole_coupling_size_MHz": 0.185, "highest_NQR_line_MHz": 0.139}, "H10": {"Vzz_1e21_V_per_m2": 2.41, "asymmetry": 0.01, "isotope": "2H", "quadrupole_coupling_size_MHz": 0.167, "highest_NQR_line_MHz": 0.125}, "S": {"Vzz_1e21_V_per_m2": 16.2, "asymmetry": 0.11, "isotope": "33S", "quadrupole_coupling_size_MHz": 27.1, "highest_NQR_line_MHz": 13.6}}}, "structure": {"cell": {"a": 6.534, "b": 6.896, "c": 7.423, "alpha": 94.17, "beta": 107.76, "gamma": 89.16}, "sites": [["P", "2i", 0.1625, 0.2984, 0.237], ["O", "2i", 0.156, 0.2182, 0.4223], ["O", "2i", 0.2374, 0.5097, 0.259], ["N", "2i", 0.0963, 0.702, 0.8999], ["N", "2i", 0.2317, 0.8293, 0.5054], ["N", "2i", 0.3607, 0.4042, 0.7741], ["H", "2i", 0.0945, 0.8083, 0.5456], ["H", "2i", 0.1599, 0.8395, 0.9355], ["H", "2i", 0.1174, 0.6395, 0.0254], ["H", "2i", 0.2183, 0.9625, 0.4469], ["H", "2i", 0.2413, 0.7141, 0.41], ["H", "2i", 0.2809, 0.3376, 0.6408], ["H", "2i", 0.2729, 0.5222, 0.8056], ["H", "2i", 0.3667, 0.8347, 0.6246], ["H", "2i", 0.3728, 0.3062, 0.8766], ["H", "2i", 0.4876, 0.5522, 0.2266], ["S", "2i", 0.3471, 0.1256, 0.1168]], "relaxed_in": "r²SCAN+rVV10", "starting_structure": "a measured one from the Crystallography Open Database"}, "ground_state": {"method": "r²SCAN+rVV10", "program": "dft", "energy_above_hull_meV_per_atom": 0, "magnetic_order": "none"}, "notes_on_the_results": {"notes": ["By Löwdin's projections, N1's p orbital along the axis of Vzz holds 1.72 electrons, and the two across it 1.35 each on average; N2's p orbital along the axis of Vzz holds 1.43 electrons, and the two across it 1.41 each on average; N3's p orbital along the axis of Vzz holds 1.41 electrons, and the two across it 1.42 each on average. These counts move charge from anions to cations, so they compare only between sites with like neighbours, and to about 0.03 electron. In our tests such counts followed large changes of a gradient, but not always those of about 10%.", "Where the asymmetry is near 1, Vzz's sign and axis say little."]}, "run_times": {"this_property": ["r²SCAN+rVV10 single point with electric field gradients (34 atoms, 120 k-points): 12 s on 16 vCPUs (AMD EPYC).", "r²SCAN+rVV10 single point (34 atoms, 120 k-points): 26 s on 16 vCPUs (AMD EPYC).", "Together these used 10 vCPU-minutes."]}}